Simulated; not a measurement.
{"formula": "ReFeP", "space_group": "Pnma", "property": "electric field gradients and quadrupole couplings", "method": {"name": "r²SCAN", "program": "dft", "known_error": "In our tests on 74 crystals, 83 quadrupole couplings of various elements lay typically 10% from the measured ones, and within 25% four times in five, though small ones can be far off."}, "notes": ["The gradients are for atoms at rest. Vzz is the tensor's principal value of largest size. A coupling is the size of eQVzz/h, for the isotope's tabulated quadrupole moment Q (Stone, IAEA, INDC(NDS)-0833, 2021). The gradients are calculated with harder PAW data than usual, which can change the gradients at elements other than Re by about a tenth.", "Spin–orbit coupling is left out, which can move the gradients at and beside Re. In our tests it moved some heavy elements' by next to nothing, and Bi's in Bi₂Se₃ by over half.", "The remaining notes are on the crystal's structure and ground state.", "r²SCAN puts the magnetic metals Cr, Fe and Co too low in energy beside many of their compounds, so one that has been made can seem unstable, most of all where that element is among its competing phases."], "caution": "Some of these results are doubtful; see the notes after them.", "structure": {"cell": {"a": 5.712, "b": 3.745, "c": 6.518}, "sites": [["Re", "4c", 0.0325, 0.25, 0.1648], ["Fe", "4c", 0.1389, 0.25, 0.568], ["P", "4c", 0.2666, 0.25, 0.8787]], "relaxed_in": "r²SCAN", "starting_structure": "a calculated one from the Materials Cloud three-dimensional crystals database, as copied in the data set Massive Atomic Diversity"}, "values": {"sites": {"Re": {"Vzz_1e21_V_per_m2": -25.6, "asymmetry": 0.52, "Vzz_axis": "towards a neighbouring P", "isotope": "187Re", "quadrupole_coupling_size_MHz": 1201, "highest_NQR_line_MHz": 344}, "Fe": {"Vzz_1e21_V_per_m2": -1.71, "asymmetry": 0.91}, "P": {"Vzz_1e21_V_per_m2": 3.7, "asymmetry": 0.15}}}, "ground_state": {"method": "r²SCAN", "program": "dft", "energy_above_hull_meV_per_atom": 51, "magnetic_order": "none"}, "notes_on_the_results": {"notes": ["By Löwdin's projections, Re's d orbitals hold 6.20 electrons, and dxy + dx²−y² − (dxz + dyz)/2 − dz² is −0.21, with z along the axis of Vzz. These counts move charge from anions to cations, so they compare only between sites with like neighbours, and to about 0.03 electron. A positive imbalance makes Vzz more positive, but uneven p orbitals, which aren't counted, often outweigh it.", "At Fe and P, a coarser mesh of k-points may change the gradient by up to a quarter, or by 0.04 × 10²¹ V/m² where it is small.", "Where the asymmetry is near 1, Vzz's sign and axis say little."]}, "run_times": {"this_property": ["r²SCAN single point with electric field gradients (12 atoms, 1,344 k-points, 800 eV cutoff): 57 s on 16 vCPUs (AMD EPYC).", "r²SCAN single point with electric field gradients (12 atoms, 648 k-points, 800 eV cutoff): 93 s on 4 vCPUs (AMD EPYC).", "r²SCAN single point (12 atoms, 648 k-points): 54 s on 4 vCPUs (AMD EPYC).", "Together these used 25 vCPU-minutes."]}}